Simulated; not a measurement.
{"formula": "Ba10Sb4O3", "space_group": "I4/mmm", "property": "plasma frequency and Fermi velocity", "method": {"name": "r²SCAN+rVV10", "program": "The DFT code and BoltzTraP2 26.3.1", "known_error": "In our tests on 28 metals, its plasma frequencies missed the measured ones by 13% in the median and were mostly too high, most of all in the magnets Fe and FeSn, at 1.7 and 2.6 times the measured."}, "notes": ["BoltzTraP2 interpolated the bands from 641 irreducible k-points. The sums over the Fermi surface are at 300 K, without spin–orbit coupling. The plasma frequency is Drude's, unscreened. All electrons are taken to have one mean free path λ, which isn't calculated. Correlations that make electrons heavier are left out."], "structure": {"cell": {"a": 5.332, "c": 39.466}, "sites": [["Ba", "4c", 0, 0.5, 0], ["Ba", "4e", 0, 0, 0.0683], ["Ba", "4e", 0, 0, 0.2136], ["Ba", "8g", 0, 0.5, 0.1374], ["Sb", "4e", 0, 0, 0.302], ["Sb", "4e", 0, 0, 0.4321], ["O", "2a", 0, 0, 0], ["O", "4e", 0, 0, 0.1379]], "relaxed_in": "r²SCAN+rVV10", "starting_structure": "a calculated one from the Alexandria database"}, "values": {"plasma_frequency_eV": 2.09, "rms_fermi_velocity_1e5_m_per_s": 3.62, "resistivity_times_mean_free_path_1e-16_ohm_m2": 43.1, "lowest_plasma_frequency_eV": 0.88, "highest_plasma_frequency_eV": 2.48, "resistivity_times_mean_free_path_along_best_axis_1e-16_ohm_m2": 31.0, "resistivity_times_mean_free_path_along_worst_axis_1e-16_ohm_m2": 203}, "ground_state": {"method": "r²SCAN+rVV10", "program": "dft", "energy_above_hull_meV_per_atom": 21, "magnetic_order": "none"}, "notes_on_the_results": {"notes": ["The plasma frequency is 2.48 eV in the ab plane and 0.88 along c, with a root mean square of 2.09. On their own k-mesh, these sums have 0.42 states per eV and atom at the Fermi level.", "The resistivity times λ is 31.0 × 10⁻¹⁶ Ω m² in the ab plane and 203 along c, with a harmonic mean of 43.1."]}, "run_times": {"this_property": ["r²SCAN+rVV10 single point with band energies, 9 runs (17 atoms, 81 k-points): from 12 s (bands at 22 k-points) to 83 s (bands at 320 k-points) on 16 vCPUs (AMD EPYC), summing to 8.4 min.", "BoltzTraP2, band interpolation and Boltzmann transport, 5 runs (17 atoms): from 2 s (10 bands, 22 irreducible k-points) to 5 s (11 bands, 641 irreducible k-points) on 4 vCPUs (AMD EPYC), summing to 15 s.", "Together these used 2.3 vCPU-hours."]}}